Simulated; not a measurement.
{"formula": "BaMo2H8", "space_group": "Cm", "property": "plasma frequency and Fermi velocity", "method": {"name": "r²SCAN", "program": "The DFT code and BoltzTraP2 26.3.1", "known_error": "In our tests on 28 metals, its plasma frequencies missed the measured ones by 13% in the median and were mostly too high, most of all in the magnets Fe and FeSn, at 1.7 and 2.6 times the measured."}, "caution": "Some of these results are doubtful; see the notes after them.", "structure": {"cell": {"a": 4.481, "b": 9.126, "c": 5.451, "beta": 91.25}, "sites": [["Ba", "2a", 0, 0, 0], ["Mo", "4b", 0.0095, 0.3177, 0.4981], ["H", "2a", 0.5047, 0, 0.6508], ["H", "2a", 0.5086, 0, 0.3024], ["H", "4b", 0.2456, 0.2358, 0.2514], ["H", "4b", 0.4389, 0.3723, 0.5586], ["H", "4b", 0.4793, 0.1692, 0.8186]], "relaxed_in": "r²SCAN", "starting_structure": "a calculated one from the Alexandria database"}, "values": {"plasma_frequency_eV": null, "rms_fermi_velocity_1e5_m_per_s": null, "resistivity_times_mean_free_path_1e-16_ohm_m2": null}, "ground_state": {"method": "r²SCAN", "program": "dft", "energy_above_hull_meV_per_atom": 21, "magnetic_order": "none"}, "notes_on_the_results": {"notes": ["BoltzTraP2 interpolated the bands from 1438 irreducible k-points. The sums over the Fermi surface are at 300 K, without spin–orbit coupling. The plasma frequency is Drude's, unscreened. All electrons are taken to have one mean free path λ, which isn't calculated. Correlations that make electrons heavier are left out. The figures below failed a check, so they are only a guide, and aren't given as values.", "The plasma frequency is 0.27 eV at 19° from c, 0.24 along b and 0.19 at 19° from the normal to the bc plane, with a root mean square of 0.23. The root-mean-square velocity is 1.39 × 10⁵ m/s. On their own k-mesh, these sums have 0.011 states per eV and atom at the Fermi level.", "The resistivity times λ is 1000 × 10⁻¹⁶ Ω m² at 16° from c, 1400 along b and 2000 at 16° from the normal to the bc plane, with a harmonic mean of 1400. A product of over 999 isn't given as a value, since it is only rough, and the k-mesh's noise can make it far too low.", "With under 0.02 states per eV and atom at the Fermi level the sums are unsure, since the k-meshes may miss or misjudge such small pockets of carriers. The valence and conduction bands overlap by next to nothing, if at all, so the number of carriers depends strongly on the temperature.", "A plasma frequency under 0.2 eV may be mostly the k-mesh's noise.", "The remaining notes are on the crystal's structure and ground state.", "The ground state's bands, in r²SCAN, touch or overlap only slightly, and that functional can close a real gap."]}, "run_times": {"this_property": ["r²SCAN single point with band energies, 5 runs (11 atoms, 432 k-points): from 7 s (bands at 192 k-points) to 34 s (bands at 1,438 k-points) on 16 vCPUs (Intel Xeon), summing to 82 s.", "BoltzTraP2, band interpolation and Boltzmann transport, 3 runs (11 atoms, 3 bands): from 3 s (192 irreducible k-points) to 8 s (1,438 irreducible k-points) on 4 vCPUs (AMD EPYC), summing to 15 s.", "Together these used 23 vCPU-minutes."]}}